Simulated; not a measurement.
{"formula": "CaNpTcO6", "space_group": "P-31c", "property": "refractive index and optical absorption", "method": {"name": "r²SCAN by independent particles, moved to HSE06's gap, without excitons, local fields, phonons or spin–orbit coupling", "program": "dft", "known_error": "We have no test on magnets, and in our tests on 54 other crystals with direct gaps over 1.2 eV, it missed the refractive index measured below the gap by 3% on average."}, "notes": ["In a magnet one shift for all transitions is crude, and those within an ion's own shell, which colour many such crystals, are missing. With Np, spin–orbit coupling could lower the edge by anything from almost nothing to about 1.2 eV, and no value from this spectrum is corrected for that. If p, d or f levels of Np form a band edge, spin–orbit coupling mixes them, which can brighten a weak or forbidden transition, though not one that parity forbids. r²SCAN misplaces the f levels of Np, so the transitions from or to them are unreliable.", "Spin–orbit coupling, which is left out, splits a partly filled f shell, and may change the gap and this spectrum markedly.", "The onsets share the error of HSE06's gap. We have no test on such magnets, and in our tests on four magnetic dioxides of actinides HSE06 missed the measured gap by 0.3 eV on average.", "The remaining notes are on the crystal's structure and ground state.", "A partly filled 5f shell has several states in r²SCAN, and a calculation can end in one that is up to 0.1 eV per atom above the lowest, with another gap and another ranking of the magnetic orders.", "The ground state's moments on neptunium are the spins alone, without the orbital moments that spin–orbit coupling brings. The real moments on neptunium, and their order, may be quite different, or they may vanish.", "r²SCAN puts the filled 5f levels of neptunium too high and the empty ones too low, so the real gap may be much wider than r²SCAN's, as it was by 1.5 to 2 eV in our tests of three dioxides.", "With spin–orbit coupling a gap in r²SCAN is usually too narrow, so it needn't be nearer the real one than the gap without.", "r²SCAN can choose the wrong magnetic order, or give one to a crystal that really has none."], "caution": "The crystal's structure or ground state is in some doubt; see the notes after the results.", "values": {"refractive_index_at_long_wavelengths": 2.31, "electronic_permittivity": 5.32, "refractive_index_at_589_nm": 2.52, "refractive_index_at_589_nm_by_polarisation": {"across c": 2.72, "along c": 2.09}, "birefringence_at_long_wavelengths": 0.435, "birefringence_at_589_nm": 0.628, "abbe_number": null, "onset_of_direct_absorption_at_1_per_μm_eV": 2.46, "onset_above_band_gap_eV": 0.14, "onset_of_direct_absorption_at_10_per_μm_eV": 2.59, "direct_absorption_at_589_nm_per_μm": 0, "efficiency_of_an_ideal_solar_cell_0.5_μm_thick_by_direct_absorption_percent": 12.8}, "structure": {"cell": {"a": 5.392, "c": 9.884}, "sites": [["Ca", "2b", 0, 0, 0], ["Np", "2c", "1/3", "2/3", 0.25], ["Tc", "2d", "2/3", "1/3", 0.25], ["O", "12i", 0.0107, 0.3628, 0.6413]], "relaxed_in": "r²SCAN", "starting_structure": "a calculated one from the Alexandria database"}, "ground_state": {"method": "r²SCAN", "program": "dft", "energy_above_hull_meV_per_atom": 38, "magnetic_order": "ferromagnetic", "kind_of_order_is_decided_in_this_method": false}, "notes_on_the_results": {"notes": ["Every transition is moved up by 1.19 eV, which makes the least direct gap 2.41 eV, as in HSE06. The band gap in HSE06 is 2.32 eV, and without phonons nothing is absorbed between the two.", "The transition across r²SCAN's least direct gap, at Γ, is weak: its Kane energy 2|p|²/m is 0.04 eV, as a mean over polarisations (0.05 across c and 0.02 along c). Several states lie at each end, and the Kane energy is summed over those at one end. The first transition at that point whose mean Kane energy is 1 eV or more lies 1.02 eV higher.", "The polarisations' onsets lie close together: their spread, from where one reaches 1 per μm to where all do, is 0.04 eV.", "Up to 9 eV, the mean ε₂, smoothed by 0.1 eV, has 7 peaks, of which the lowest in energy and the most prominent are 2.1 at 2.7 eV, 4.7 at 3.3 eV, 4.0 at 4.7 eV and 4.7 at 6.0 eV.", "The mean index rises by 0.4805 from 656 to 486 nm, for an Abbe number of 3.2, which doesn't count, since the crystal absorbs at or near those wavelengths.", "Sunlight (AM1.5G) offers 8.6 mA/cm² above the band gap of 2.32 eV, of which a film 500 nm thick on a mirror, with no reflection at its front, absorbs 6.9 by direct transitions. With only the radiative loss of a perfect absorber with that gap, a film's efficiency would be 12.8%.", "The remaining notes are on the crystal's structure and ground state.", "The magnetic order is undecided, since the lowest states are too close to rank with confidence.", "The gap depends on the order: in r²SCAN and on the same k-points, another state, with opposed spins and no net moment, has a gap that is 0.15 eV wider."]}, "run_times": {"this_property": ["HSE06 single point with band energies, 2 runs (18 atoms, 48 k-points, bands at 2 k-points, spin-polarised): 2.6 to 3.3 min each on 16 vCPUs (Intel Xeon).", "PBEsol+U single point, 2 runs (18 atoms, 12 k-points, spin-polarised): 12 to 24 s each on 4 vCPUs (Intel Xeon).", "PBEsol+U search for the lowest filling of the orbitals (18 atoms, 12 k-points, spin-polarised, light settings): 1.9 min on 4 vCPUs (Intel Xeon).", "r²SCAN single point with independent-particle optics, 2 runs (18 atoms, 196 k-points, spin-polarised): 59 s (1 k-point for the optics, 68 empty bands) and 11 min (98 empty bands, k·p interpolation between the k-points) on 16 vCPUs (Intel Xeon).", "Together these used 5.0 vCPU-hours."]}}